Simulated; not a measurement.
{"formula": "MgRh2Ge2", "space_group": "I4/mmm", "property": "Bader charges", "method": {"name": "r²SCAN, with Bader's analysis of the density", "program": "our DFT code", "known_error": "In our tests on over 100 crystals, our DFT code's and VASP's mean charges of an element differed by 0.01 e in the median, and by about 0.3 e at most, in perchlorates, where our DFT code's match a calculation with all the electrons."}, "notes": ["A Bader charge is not an oxidation state: in a salt it's usually smaller, and in an alloy it also counts how the atoms share the space.", "Our own script averages the atoms' charges, and gives any maximum of the density on a bond between two like atoms of a non-metal or metalloid to those atoms.", "Electrons between the atoms, as in an electride, count as an atom's unless the density has a maximum there."], "values": {"mean_charges_e": {"Mg": 1.64, "Rh": -0.74, "Ge": -0.08}, "mean_basin_volumes_Å3": {"Mg": 7.0, "Rh": 20.4, "Ge": 18.3}}, "structure": {"cell": {"a": 4.106, "c": 10.006}, "sites": [["Mg", "2a", 0, 0, 0], ["Rh", "4d", 0, 0.5, 0.25], ["Ge", "4e", 0, 0, 0.3783]], "relaxed_in": "r²SCAN", "starting_structure": "a calculated one from the Open Quantum Materials Database"}, "ground_state": {"method": "r²SCAN", "program": "our DFT code", "energy_above_hull_meV_per_atom": 76, "magnetic_order": "none"}, "run_times": {"this_property": ["Our DFT code, r²SCAN single point with Bader charges (5 atoms, 1,125 k-points): 20 s on 4 vCPUs (Intel Xeon)."]}}